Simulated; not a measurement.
{"formula": "SnGe2Br6", "space_group": "P-3m1", "property": "Mössbauer parameters", "of": {"nucleus": "119Sn"}, "method": {"name": "r²SCAN+rVV10", "program": "dft", "known_error": "In our tests its isomer shifts missed 27 measured ones by 0.12 mm/s on average, and its splittings were typically a quarter off, and too large for tin(II)."}, "notes": ["The parameters are for atoms at rest. Velocities are for the γ ray of 23.87 keV. The splitting has the sign of eQVzz, for the excited level's tabulated quadrupole moment Q of −132 mb (Stone, IAEA, INDC(NDS)-0833, 2021).", "The isomer shift is against CaSnO₃ or SnO₂, from the density at the nucleus by a straight line that is fitted to the measured shifts of 27 sites. How well it ranks similar crystals hasn't been tested.", "Spin–orbit coupling is left out, which can move the gradients at and beside Sn. In our tests it moved some heavy elements' by next to nothing, and Bi's in Bi₂Se₃ by over half.", "The remaining notes are on the crystal's structure and ground state.", "The gap of a halide in r²SCAN+rVV10 is typically 25 to 35% too narrow, by our tests."], "structure": {"cell": {"a": 4.076, "c": 19.178}, "sites": [["Sn", "1a", 0, 0, 0], ["Ge", "2d", "1/3", "2/3", 0.3374], ["Br", "2c", 0, 0, 0.2556], ["Br", "2d", "1/3", "2/3", 0.0942], ["Br", "2d", "1/3", "2/3", 0.5808]], "relaxed_in": "r²SCAN+rVV10", "starting_structure": "a calculated one from the Open Quantum Materials Database"}, "values": {"sites": {"Sn": {"isomer_shift_mm_per_s": 4.26, "quadrupole_splitting_mm_per_s": 0.0, "Vzz_1e21_V_per_m2": 0.012, "asymmetry": 0, "Vzz_axis": "along c"}}}, "ground_state": {"method": "r²SCAN+rVV10", "program": "dft", "energy_above_hull_meV_per_atom": 38, "magnetic_order": "none"}, "notes_on_the_results": {"notes": ["By Löwdin's projections, Sn's valence shell holds 1.98 s and 1.48 p electrons, of which the p orbital along the axis of Vzz holds 0.49 electrons, and the two across it 0.50 each on average. These counts move charge from anions to cations, so they compare only between sites with like neighbours, and to about 0.03 electron. In our tests an imbalance of under 0.2 electron followed the gradient poorly. In a few test crystals an s electron was worth about +3.6 mm/s of shift, and a p electron −0.4."]}, "run_times": {"this_property": ["r²SCAN+rVV10 single point with electric field gradients (9 atoms, 162 k-points): 16 s on 4 vCPUs (Intel Xeon).", "r²SCAN+rVV10 single point (9 atoms, 162 k-points): 21 s on 4 vCPUs (Intel Xeon).", "Together these used 2.5 vCPU-minutes."]}}